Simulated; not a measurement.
{"property": "capture of carriers at a defect's level", "host": "α-Al₂O₃", "formula": "Al2O3", "space_group": "R-3c", "defect": "Na on a site of Al", "symbol": "Na_Al", "level": "(0/-1)", "series": ["Capture at the levels of Na_Al in α-Al₂O₃", "Capture at the (0/-1) level of Na_Al in α-Al₂O₃, alone and with a neighbouring defect", "Capture at the (0/-1) level of defects on a site of Al in α-Al₂O₃", "Capture at the (0/-1) level of Na on a cation's site, in several hosts"], "method": "Every value is calculated by DFT, and not measured, in our plane-wave PAW DFT code. Each is under its method's name: the screened hybrid HSE06; DD-r²SCAN, which is r²SCAN with a share of 1/ε∞ = 0.322 of unscreened exact exchange; the middle-range hybrid HISS; or plain r²SCAN, whose gap is too narrow. The cell has 190 sites, on r²SCAN's lattice, with one mean-value k-point and smooth cutoffs centred on 510 eV (HSE06 and HISS) and 540 eV (DD-r²SCAN and r²SCAN). Each charge's start came from a search of many sites, shapes and spins in r²SCAN and HSE06. HSE06 relaxed those starts. To find two states that a downhill path joins, one charge's structure is then given the other charge and relaxed. Each method relaxed both states at those spins, and followed each along the line through the minima, with closed shells kept unpolarised. Lower electronic states were searched for at both minima's structures, and not at the other points. The points take a looser SCF tolerance than the default, which moved a test's energy by under 0.2 meV. Where the carrier leaves its orbital on the defect, the difference of the two curves is extended as a straight line. Levels have Kumagai and Oba's correction (Phys. Rev. B 89, 195205), and count from that method's own band edges. The ions beyond the cell are added, as a second vibration that a point charge displaces, to the relaxation energies, Huang–Rhys factors, light, barriers and cross-sections. Cross-sections follow Alkauskas, Yan and Van de Walle (Phys. Rev. B 90, 075202), on each method's anharmonic curves. All take HSE06's electron–phonon coupling with the bands within 26 meV of the edge, uncorrected for the cell's charge, and a point charge's Sommerfeld factor at HSE06's harmonic mean mass. That analysis is by our own code. There is no spin–orbit coupling, dispersion term, vibrational entropy or narrowing of the gap by vibrations.", "lab_check": {"result": "This kind missed most of the marks that were set before it was compared with measurements. Only its levels passed. The figures are HSE06's, mostly for Si, Ge and GaN, and no gate oxide or silicon nitride was checked.", "levels": "Passed in HSE06 and DD-r²SCAN, and missed in the other two. 55 of 57 were found, and missed by 0.13 eV on average (10% of the gap), and by up to 0.67. DD-r²SCAN's missed by 0.13, HISS's by 0.18 and r²SCAN's by 0.28. Differences within a host missed by 0.14 eV, which is 90% of their mean size, though those over 0.2 eV had the right sign in 93% of pairs. The only three in oxides (Ga₂O₃ and ZnO) were all about 0.4 eV too shallow (34 to 71% of their depth). HSE06's gaps of GaN and AlN are 8% too narrow, and the other hybrids' 5 to 16% too wide. Oxides' gaps may be further off.", "relaxation_energies": "Missed. 20 were too large by 0.17 eV on average (53% of the measured mean), as an offset and not a factor, and the other hybrids' were larger still. In GaN about 0.07 eV of that comes from how the measured ones are defined. Changes within a host were good to 28%, and those over 0.1 eV had the right sign in 96% of pairs. Ten phonon energies were 37% too low, largely as they leave out the ions beyond the cell.", "light": "Missed. All 16 energies were too low, by 0.45 eV on average (17%; DD-r²SCAN's missed by 12% and HISS's by 11%) and by up to 1.3 in ZnO, though changes over 0.2 eV within a host all had the right sign. Ten widths in GaN were within 11% on average, but their order was unreliable.", "cross_sections": "Missed badly. 30 of 44 got a value. The 16 that release under three times their relaxation energy were off by a median factor of 10, and by up to 10⁵. The other 14 were off by a median factor of about 6,000, and by up to 10¹⁰ or more, nearly all too low, as were all 7 at attractive centres.", "barriers": "Missed. The cross-sections' own had a value for only 11, which missed by 0.02 eV on average, or as much as their size. Of the 16 classical barriers on the curves, 8 were under 0.1 eV, and the rest were 0.12 to 2.3 eV. So a high barrier or a small cross-section here doesn't show that the real capture is slow."}, "known_error": "A random sample, of 69 levels of 25 defects, was repeated in HSE06 in a cell about twice as large, at one k-point. In gaps over 2 eV the levels moved by 0.3% of the gap on average, the relaxation energies by 1.5% of their mean and the barriers by 5% of theirs. In narrower gaps those were 1.3%, 7% and 27%, the last mostly in a few cases. Cross-sections typically moved under twofold, but at worst by over 10⁵ (in Ge). By the later, fuller set of those repeats, about one in nine distances between the minima, and one in seven Huang–Rhys factors, moved by 10% or more. Searching 26 crossings in all coordinates changed their barriers by about 20% of their mean, and lowered 5 by over 0.1 eV. In a small cell, VASP's HSE06 repeated 172 sums of the two relaxation energies to 0.3% of their mean in the wider gaps, and to 0.5% in the narrower. In one more it ended in another electronic state, and was 55% higher. A barrier that rests on an extended curve is rough. Searching 47 defects again, with three times the random moves, found a state that was over 0.1 eV lower at 5 of their 154 stable charges (3%), all in oxides.", "definitions": "Q is the mass-weighted distance along the straight line from the higher charge's minimum (x = 0) to the lower's (x = 1). A charge's relaxation energy is its energy at the other's structure above its own minimum. Its phonon energy is from the cell's curvature along Q about that minimum, and its Huang–Rhys factor counts the phonons in its relaxation. A barrier on the curves is the least classical energy at which the two states meet, with the carrier at its band's edge. Tunnelling or a crossing off the line can make a real activation energy far lower, and a repulsive centre's field adds to it. Marcus's is (released − λ)²/4λ, for the mean relaxation energy λ, where the two are within twofold. A capture is inverted if it releases more than the final charge's relaxation energy. Light's energies are vertical ones, between the level and that band's edge. They're given where they lie in the gap and both charges keep the carrier on the defect, and don't show that it glows. A width is at half height, for a Gaussian. It takes one vibration along the line for all those in the cell, and so is narrower than they would give wherever soft and stiff ones both take part. A cross-section is for direct capture by many phonons alone, into one final structure, and is the coefficient over √(3kT/m), with the density-of-states mass. It leaves out capture through excited or hydrogen-like states, other vibrations, Auger capture and light, so a real one can be far larger. The carrier is taken to be in its band, though many oxides trap holes by themselves. A host's atom between the sites, with an empty site beside it, has sometimes just swung aside by about 1 Å, with its bonds whole. A small v is a vacancy.", "notes_with_values_in_HSE06_unless_they_name_another_method": ["Some of these results are doubtful; see the notes after them."], "band_gap_eV": {"HSE06": 8.11, "DD-r²SCAN": 10.15, "HISS": 9.45, "r²SCAN": 7.15}, "level_above_valence_band_eV": {"HSE06": 1.17, "DD-r²SCAN": 2.16, "HISS": 1.62, "r²SCAN": 0.57}, "distance_between_the_minima_u½Å": {"HSE06": 1.51, "DD-r²SCAN": 1.54, "HISS": 1.54, "r²SCAN": 1.02}, "longest_move_of_an_atom_Å": {"HSE06": 0.13, "DD-r²SCAN": 0.15, "HISS": 0.15, "r²SCAN": 0.07}, "part_of_each_relaxation_energy_from_ions_beyond_the_cell_eV": 0.39, "states": [{"charge": 0, "net_spin_μB": 2, "structure_in_HSE06": "One Na lies on a 6-fold site of Al, with 6 O at 2.04 to 2.24 Å.", "relaxation_is_a_rough_one_from_an_extended_curve_in": "r²SCAN", "relaxation_energy_eV": {"HSE06": 1.05, "DD-r²SCAN": 1.49, "HISS": 1.47, "r²SCAN": 0.55}, "phonon_energy_meV": {"HSE06": 59, "DD-r²SCAN": 64, "HISS": 64, "r²SCAN": 41}, "Huang_Rhys_factor": {"HSE06": 15.0, "DD-r²SCAN": 21.0, "HISS": 20.0, "r²SCAN": 7.5}}, {"charge": -1, "net_spin_μB": 1, "structure_in_HSE06": "One Na lies on a 6-fold site of Al, with 6 O at 2.04 to 2.25 Å.", "relaxation_energy_eV": {"HSE06": 1.37, "DD-r²SCAN": 1.67, "HISS": 1.68, "r²SCAN": 0.67}, "phonon_energy_meV": {"HSE06": 67, "DD-r²SCAN": 69, "HISS": 69, "r²SCAN": 43}, "Huang_Rhys_factor": {"HSE06": 18.0, "DD-r²SCAN": 22.0, "HISS": 22.0, "r²SCAN": 9.9}}], "electron_capture": {"reaction": "Na_Al(0) + e⁻ → Na_Al(-1)", "centre": "neutral", "energy_released_eV": {"HSE06": 6.94, "DD-r²SCAN": 7.99, "HISS": 7.82, "r²SCAN": 6.58}, "barrier_rests_on_an_extended_curve_in": "HSE06, DD-r²SCAN, HISS and r²SCAN", "barrier_on_the_curves_eV": {"HSE06": "over 2.5", "DD-r²SCAN": "over 2.5", "HISS": "over 2.5", "r²SCAN": "over 2.5"}, "Marcus's_barrier_eV": {"HSE06": "over 2.5", "DD-r²SCAN": "over 2.5", "HISS": "over 2.5", "r²SCAN": "over 2.5"}, "emitted_light_eV": {"HSE06": 5.57, "DD-r²SCAN": 6.32, "HISS": 6.14, "r²SCAN": 5.91}, "its_width_at_0_K_eV": {"DD-r²SCAN": 0.83, "HISS": 0.83, "r²SCAN": 0.59}, "absorbed_light_that_frees_the_carrier_eV": {"HSE06": 7.99, "DD-r²SCAN": 9.48, "HISS": 9.29}, "doubts_on_the_cross_section": "In HSE06 the capture releases over three times its relaxation energy, where one vibration gives far too little, and other routes usually take over. The coupling was taken at a minimum beyond the stretch over which the curves follow one orbital, so it may be another orbital's.", "direct_multiphonon_cross_section_at_300_K_cm²": {"HSE06": "under 1e-24", "DD-r²SCAN": "under 1e-24", "HISS": "under 1e-24", "r²SCAN": "under 1e-24"}, "in_HSE06": {"coupling_eV_per_u½Å": 0.0076, "coupling_taken_at": "Na_Al(-1)", "Sommerfeld_factor_at_300_K": 1.0}}, "hole_capture": {"reaction": "Na_Al(-1) + h⁺ → Na_Al(0)", "centre": "attractive", "energy_released_eV": {"HSE06": 1.17, "DD-r²SCAN": 2.16, "HISS": 1.62, "r²SCAN": 0.57}, "barrier_rests_on_an_extended_curve_in": "HSE06, DD-r²SCAN, HISS and r²SCAN", "barrier_on_the_curves_eV": {"HSE06": 0.0, "HISS": 0.0, "r²SCAN": 0.0}, "Marcus's_barrier_eV": {"HSE06": 0.0, "DD-r²SCAN": 0.05, "HISS": 0.0, "r²SCAN": 0.0}, "emitted_light_eV": {"HSE06": 0.13, "DD-r²SCAN": 0.67, "HISS": 0.15}, "absorbed_light_that_frees_the_carrier_eV": {"HSE06": 2.55, "DD-r²SCAN": 3.83, "HISS": 3.3, "r²SCAN": 1.24}, "doubts_on_the_cross_section": "The coupling was taken at a minimum beyond the stretch over which the curves follow one orbital, so it may be another orbital's. A value over 2.0e-14 cm² passes what s-wave scattering allows at 300 K, so it only shows that the capture is very fast.", "direct_multiphonon_cross_section_at_300_K_cm²": {"HSE06": 1.1e-13, "DD-r²SCAN": 2e-14, "HISS": 1.1e-13, "r²SCAN": 8.5e-14}, "its_range_among_the_hybrids_in_decades": 0.7, "in_HSE06": {"coupling_eV_per_u½Å": 0.038, "coupling_taken_at": "Na_Al(0)", "Sommerfeld_factor_at_300_K": 15.0, "coefficient_at_300_K_cm³_per_s": 8.5e-07, "cross_section_cm²": {"150 K": 2.2e-13, "450 K": 6.5e-14}, "its_activation_energy_near_300_K_eV": -0.03}}, "agreement_between_methods": {"the_level_lies": {"in the gap's lower half": "HSE06, DD-r²SCAN, HISS and r²SCAN"}, "the_lower_barrier_on_the_curves_is": {"the hole's": "HSE06, DD-r²SCAN, HISS and r²SCAN"}, "the_electron's_capture_is": {"inverted": "HSE06, DD-r²SCAN, HISS and r²SCAN"}, "the_hole's_capture_is": {"inverted": "HSE06, DD-r²SCAN, HISS and r²SCAN"}, "range_of_λ_among_the_hybrids_as_percent_of_its_mean": 26}, "atoms_in_HSE06": {"orbital_that_takes_the_carrier": "By Löwdin's projections at x = 0.5 and one k-point, which can make like atoms differ, it has 53% on O3 (mostly p) and 21% on O8 (mostly p), and 6% on the half of the atoms that is furthest from the defect.", "bonds_and_near_distances_that_change_most_Å_from_0_to_-1": ["O3–O8 2.18 → 2.40", "O8–Al4 1.943 → 1.808", "Al2–O11 1.886 → 1.986", "Al2–O3 1.870 → 1.778", "Al1–O3 1.961 → 1.877", "Al1–O10 1.825 → 1.904", "Al3–O7 1.838 → 1.909"], "columns": "atom | place at x = 0, in Å from the defect's middle | move to x = 1, in Å | moments at x = 0 and 1, in μB | Bader charges likewise", "nearest_atoms": ["Na1 | 0.00 0.00 0.00 | 0.04 0.02 -0.01 | 0.03 0.01 | 0.85 0.85", "O1 | 0.81 1.73 0.71 | 0.01 0.02 0.00 | 0.01 0.00 | -1.70 -1.70", "O2 | 1.15 -1.61 0.71 | -0.01 0.00 0.00 | 0.58 0.59 | -1.19 -1.18", "O3 | -1.99 -0.10 0.70 | 0.13 0.00 0.01 | 0.59 0.00 | -1.18 -1.70", "O4 | -0.78 -1.28 -1.60 | 0.01 0.00 0.00 | 0.01 0.01 | -1.70 -1.70", "O5 | 1.55 0.03 -1.61 | 0.01 0.00 -0.01 | 0.00 0.00 | -1.70 -1.71", "O6 | -0.75 1.38 -1.60 | 0.01 0.01 -0.02 | 0.01 0.00 | -1.70 -1.71", "Al1 | -2.35 -1.35 -0.77 | 0.03 0.07 0.10 | 0.01 0.00 | 2.59 2.59", "O7 | -0.69 -1.41 2.76 | -0.01 -0.02 0.02 | 0.02 0.02 | -1.71 -1.72", "Al2 | -2.43 1.51 1.55 | 0.05 -0.09 -0.07 | 0.01 0.00 | 2.59 2.59", "Al3 | -2.38 -1.35 2.05 | -0.03 0.05 -0.09 | 0.01 0.00 | 2.58 2.59", "O8 | -3.82 -1.29 0.63 | -0.08 -0.09 0.02 | 0.26 0.00 | -1.50 -1.72", "O9 | 3.09 -2.60 0.63 | 0.00 0.00 0.00 | 0.28 0.26 | -1.48 -1.50", "O10 | -3.12 -2.83 -1.51 | 0.02 0.02 0.01 | 0.00 0.00 | -1.73 -1.73", "O11 | -3.13 2.70 2.84 | 0.02 -0.01 -0.01 | 0.00 0.00 | -1.73 -1.73", "Al4 | -4.76 -2.72 1.53 | 0.00 0.01 -0.03 | 0.01 0.00 | 2.58 2.59"]}, "curves_in_HSE06": {"columns": "x | Q in u½Å | the cell's energy in eV above its own minimum, of Na_Al(0) | of Na_Al(-1). Brackets mark a point that the curve leaves out, as one charge's electrons are changing their state there or before it, and a dash one that wasn't obtained.", "points": ["-1.57 | -2.37 | 2.610 | –", "-1.17 | -1.76 | 1.407 | –", "-0.78 | -1.17 | 0.608 | (1.917)", "-0.39 | -0.59 | 0.152 | (1.406)", "0.00 | 0.00 | 0.000 | (0.976)", "0.25 | 0.38 | 0.058 | 0.634", "0.50 | 0.75 | 0.220 | 0.298", "0.75 | 1.13 | (0.443) | 0.076", "1.00 | 1.51 | (0.652) | 0.000", "1.34 | 2.02 | (0.864) | 0.144", "1.70 | 2.55 | – | 0.605", "2.05 | 3.09 | – | 1.406", "2.42 | 3.65 | – | 2.609"]}, "host_crystal": {"primitive_cell_Å": ["-4.7596 0.0000 0.0000", "2.3798 -4.1219 0.0000", "-2.3798 1.3740 4.3321"], "supercell_matrix": [[-2, -3, -1], [0, 2, -1], [3, 0, -1]], "nearest_image_Å": 12.7, "means_over_directions_in_r²SCAN": {"optical_permittivity": 3.1, "static_permittivity": 10.1, "mean_longitudinal_optical_phonon_meV": 108}, "masses_of_one_band_and_valley_in_HSE06": {"electron": {"density_of_states": 0.38, "harmonic_mean": 0.38}, "hole": {"density_of_states": 2.1, "harmonic_mean": 0.9}}}, "notes_on_the_results": {"notes_with_values_in_HSE06_unless_they_name_another_method": ["In HSE06 and HISS the carrier changes its orbital on the defect between the minima. The curves keep to one orbital, so barriers beyond that change are less sure.", "In r²SCAN Na_Al(-1) has a partly filled level, so its values are less sure."]}, "run_times": ["HSE06 relaxation and search for lower electronic states in our DFT code, 3 runs (190 atoms): 23 to 32 s each on one H100.", "HSE06 in our DFT code: both charges' relaxations, the points of both curves, and the searches for lower electronic states (190 atoms): 183 s on one H100.", "HSE06 relaxation of the perfect supercell, and band edges in the primitive cell, in our DFT code (190 atoms): 22 s on one H200.", "HSE06 electron–phonon couplings with the band edges in our DFT code (190 atoms): 138 s on one H100.", "DD-r²SCAN in our DFT code: both charges' relaxations, the points of both curves, and the searches for lower electronic states (190 atoms): 274 s on one H100.", "DD-r²SCAN relaxation of the perfect supercell, and band edges in the primitive cell, in our DFT code (190 atoms): 14 s on one H200.", "HISS in our DFT code: both charges' relaxations, the points of both curves, and the searches for lower electronic states (190 atoms): 234 s on one H100.", "HISS relaxation of the perfect supercell, and band edges in the primitive cell, in our DFT code (190 atoms): 28 s on one H200.", "r²SCAN in our DFT code: both charges' relaxations, the points of both curves, and the searches for lower electronic states (190 atoms): 1,026 s on 32 vCPUs (AMD EPYC 9755).", "r²SCAN relaxation of the perfect supercell, and band edges in the primitive cell, in our DFT code (190 atoms): 12 s on 32 vCPUs (AMD EPYC)."]}